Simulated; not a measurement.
{"fragment": "SiCl2", "formula": "SiCl2", "covered_by": "Si*, 16 in the cell, or 14.3 a nm²", "face": "Mo(110)", "about": "Part of a network of reactions for the thermal atomic layer deposition of Mo on itself. The slab was cut from the crystal at rev-vdW-DF2's lattice (a = 3.149 Å), and is 6.7 Å thick, with its lowest 50% of atoms held. In rev-vdW-DF2's tests of this slab with Cl, CO and an adatom, a finer k-mesh than the energies' moved an energy of adsorption by up to 0.03 eV (1.5%), a wider cell (where the site was the same) by 0.02 eV (0.8%), and more held layers by 0.02 eV (0.9%), where the percentages are of those energies' mean size. ", "method": "Plane-wave PAW DFT in our DFT code. rev-vdW-DF2 made the structures and vibrations, from starts that learned potentials proposed, and r²SCAN+rVV10, optB88-vdW and RPBE are single points on those structures. optB88-vdW is close kin to rev-vdW-DF2, so their agreement shows little. RPBE has no dispersion, so it binds large fragments too weakly, to the slab and to each other. A star marks what is adsorbed. Energies are electronic, with no zero-point energy unless they say so. PET-MAD ran with D3 dispersion. The slab is Mo64, with its lowest 32 atoms held, in a cell of 1.12 nm² by 25 Å, with a dipole correction. Its k-mesh is 2×2 shifted for structures and 3×3 for energies, which are extrapolated from a Gaussian smearing of 0.2 eV. Each energy had a search for lower electronic states. rev-vdW-DF2's also tested for a magnet, and the other methods have spin only where it found one. In a bond or a structure the slab's atoms are marked (s) and the layer's (l), and z is from the slab's highest atom under the layer alone. Atoms count as bonded within 1.22 times the sum of their covalent radii plus 0.1 Å, and hollows of different stacking aren't told apart. Wavenumbers are with the slab held still, so by the reduced mass the stretch of a bond to one of its atoms is too low, by up to about half where that atom is much the lighter. The layer is held still too, so the stretch of a heavy atom's bond to one of its light atoms can be several times too low. The layer serves as the surface. Its atoms stay near their places in the lowest arrangement found in which all touch the slab, and none of the slab's moves by over about 1.8 Å. Each energy is taken against that layer alone. Whatever the equation names is added to the whole layer. Whether such a layer would form, or last at a process's temperature, isn't tested here.", "the_layer_alone_in_rev-vdW-DF2": {"copies_by_their_bonds": {"Si to 3 Mo": 9, "Si to 4 Mo": 5, "Si to 2 Mo": 2}, "contacts_of_bonding_length_between_copies": {"Si–Si": 26}}, "known_errors": ["Against 9 binding energies of H, O and small molecules on Ru, Rh and Ir, derived from measurements, the mean absolute error was 0.33 eV (29% of the mean size) in rev-vdW-DF2, 0.49 (43%) in r²SCAN+rVV10, 0.33 (29%) in optB88-vdW and 0.29 (25%) in RPBE. In rev-vdW-DF2, all of them were too strong. RPBE's error is mostly that of NH₃ and two alkanes, which it binds too weakly or not at all. In rev-vdW-DF2, 7 differences between them of over 0.2 eV (0.61 on average) were 25% off, and 100% had the right sign. So rev-vdW-DF2 missed our pass mark (0.2 eV and 25%, with differences under 50% off and 85% right in sign). Trends between faces are barely tested. No measured case had a halogen, a precursor or a large ligand, or was on Mo or a compound.", "That check is of clean faces. Among spectators only two values were checked, water's binding among O on Ru and CO's barrier to burning among O on Rh (with 0.44 of a layer, against the measured 0.5), and the mean absolute error was 0.18 eV (20% of the mean size) in rev-vdW-DF2, 0.33 (37%) in r²SCAN+rVV10, 0.18 (21%) in optB88-vdW and 0.27 (30%) in RPBE. These are too few for a pass.", "A lower arrangement may exist. A fragment that is no step's reactant has seldom had such a start.", "Of 161 random states and tops on covered faces, a search twice as long from another seed found one lower by over 0.1 eV for 29 (18%), by 1.12 eV at most, and only a higher one for 25. It found one for 1 of the 2 that had none.", "In 14 random cases with no spin in the narrower cells, VASP's r²SCAN+rVV10 gave the saddles' heights over their two ends within 0.008 eV of this program's on average (1.0% of their mean size), and 0.04 eV at worst."], "search": "The learned potential PET-MAD relaxed 112 starts, and then 64 changes to the lowest. Another learned potential relaxed the lowest again, with more starts. DFT relaxed 5 of the proposed structures.", "reaction": "SiCl2(g) → SiCl2*", "its_energy_eV": {"covered": {"rev-vdW-DF2": -1.87, "r²SCAN+rVV10": -2.2, "optB88-vdW": -1.93, "RPBE": -0.98, "range": "1.22 eV, 70% of their mean size (0.33 eV without RPBE)", "signs": "agree"}, "clean": {"rev-vdW-DF2": -3.06, "r²SCAN+rVV10": -3.47, "optB88-vdW": -2.98, "RPBE": -2.12}}, "rise_from_the_clean_face_eV": {"rev-vdW-DF2": 1.2, "r²SCAN+rVV10": 1.27, "optB88-vdW": 1.05, "RPBE": 1.13, "range": "0.22 eV, 19% of their mean size (0.22 eV without RPBE)", "signs": "agree"}, "in_rev-vdW-DF2": {"bonded": "Si to 2 Si", "bonded_on_the_clean_face": "Cl to 1 Mo (×2); Si to 3 Mo", "bonds_to_the_slab_Å": {"Si2–Si(l)": [2.37, 2.38]}, "own_bonds_Å": {"Cl1–Si2": 2.09, "Si2–Cl3": 2.09}, "bader_charge_e": -0.24, "bader_charges_e": {"Cl1": -0.73, "Si2": 1.22, "Cl3": -0.73}, "work_function_eV": {"the_layer_alone": 4.97, "with_it": 5.04}, "wavenumbers_cm-1": "61 71 76 105 115 217 338 479 498", "structure_Å": "Cl1 0.00 0.00 4.57; Si2 -0.96 -1.35 3.30; Cl3 -1.92 -2.69 4.59; Si(l) -2.50 -0.25 1.86; Si(l) 0.58 -2.44 1.86"}, "doubts": ["Some of these results are doubtful; see the notes after them."], "notes_on_the_results": {"doubts": ["SiCl2* moves distant atoms of the slab or the layer by up to 0.48 Å, so its energy may include a change of the face itself."]}, "run_times": ["a search for a fragment's layers with the learned potential PET-MAD (89 atoms): 1,412 s on 16 vCPUs (AMD EPYC).", "anneals by molecular dynamics, and relaxations with a learned potential, and not DFT (80 atoms): 109 s on one shared H100.", "relaxations with a learned potential, and not DFT, 2 runs (80 to 83 atoms): 2 to 35 s each on one shared H100.", "rev-vdW-DF2 relaxation of a slab in our DFT code, 10 runs (80 to 83 atoms): 53 to 183 s each on 16 vCPUs (AMD EPYC, Intel Xeon).", "rev-vdW-DF2 single point on a slab in our DFT code, with a search for lower electronic states, 4 runs (80 to 83 atoms): 26 to 808 s each on 16 vCPUs (AMD EPYC, Intel Xeon).", "a search for a fragment's poses with the learned potential PET-MAD (83 atoms): 710 s on 16 vCPUs (Intel Xeon).", "r²SCAN+rVV10 single point on a slab in our DFT code, with a search for lower electronic states, 2 runs (80 to 83 atoms): 206 to 474 s each on 16 vCPUs (AMD EPYC, Intel Xeon).", "optB88-vdW single point on a slab in our DFT code, with a search for lower electronic states, 2 runs (80 to 83 atoms): 47 to 60 s each on 16 vCPUs (AMD EPYC).", "RPBE single point on a slab in our DFT code, with a search for lower electronic states, 2 runs (80 to 83 atoms): 35 to 78 s each on 16 vCPUs (AMD EPYC).", "rev-vdW-DF2 force constants of an adsorbate by finite differences in our DFT code (83 atoms): 268 s on 16 vCPUs (AMD EPYC)."]}